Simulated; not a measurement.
{"formula": "LiPd2Tl", "space_group": "I4/mmm", "property": "electric field gradients and quadrupole couplings", "method": {"name": "r²SCAN", "program": "our DFT code", "known_error": "In our tests on 74 crystals, 83 quadrupole couplings of various elements lay typically 10% from the measured ones, and within 25% four times in five, though small ones can be far off."}, "notes": ["The gradients are for atoms at rest. Vzz is the tensor's principal value of largest size. A coupling is the size of eQVzz/h, for the isotope's tabulated quadrupole moment Q (Stone, IAEA, INDC(NDS)-0833, 2021).", "Spin–orbit coupling is left out, which can move the gradients at and beside Tl. In our tests it moved some heavy elements' by next to nothing, and Bi's in Bi₂Se₃ by over half.", "The gradient at Pd is what is left of large parts that cancel. In our repeats of gradients over 0.3 × 10²¹ V/m² that passed our other checks, our DFT code's and VASP's sizes differed by over a quarter at 3 of 36 sites of Pd and 12 of 55 of Pt.", "We haven't compared a gradient at Tl with measurement, so the known error doesn't cover it."], "caution": "Some of these results are doubtful; see the notes after them.", "values": {"sites": {"Li": {"Vzz_1e21_V_per_m2": -0.11, "asymmetry": 0.0, "Vzz_axis": "along c", "isotope": "7Li", "quadrupole_coupling_size_MHz": 0.103, "highest_NQR_line_MHz": 0.051}, "Pd": {"Vzz_1e21_V_per_m2": 6.41, "asymmetry": 0.0, "isotope": "105Pd", "quadrupole_coupling_size_MHz": 102, "highest_NQR_line_MHz": 30.7}, "Tl": {"Vzz_1e21_V_per_m2": -15.8, "asymmetry": 0.0}}}, "structure": {"cell": {"a": 4.153, "c": 7.486}, "sites": [["Li", "2a", 0, 0, 0], ["Pd", "4d", 0, 0.5, 0.25], ["Tl", "2b", 0, 0, 0.5]], "relaxed_in": "r²SCAN", "starting_structure": "a calculated one from the Materials Project"}, "ground_state": {"method": "r²SCAN", "program": "our DFT code", "energy_above_hull_meV_per_atom": 0, "magnetic_order": "none"}, "notes_on_the_results": {"notes": ["At Pd and Tl, a coarser mesh of k-points may change the gradient by up to a quarter, or by 0.04 × 10²¹ V/m² where it is small.", "The remaining notes are on the crystal's structure and ground state.", "Learned potentials relaxed some other structures of this formula and put them higher, and DFT didn't calculate them, so one may still be lower."]}, "run_times": {"this_property": ["Our DFT code, r²SCAN single point with electric field gradients (4 atoms, 16,000 k-points): 13 s on 16 vCPUs (AMD EPYC).", "Our DFT code, r²SCAN single point with electric field gradients (4 atoms, 6,400 k-points): 13 s on 4 vCPUs (AMD EPYC).", "Together these used 4.3 vCPU-minutes."]}}